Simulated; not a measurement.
{"formula": "ZrSi", "space_group": "Pnma", "property": "relaxed structure and ground state", "method": {"name": "r²SCAN-L", "program": "VASP 6.6.1", "in_general": "The crystal is relaxed with density functional theory in VASP, a plane-wave PAW code, using r²SCAN-L, a meta-GGA functional that takes the density's Laplacian in place of the orbitals' kinetic energy, with spin. DFT starts from a learned potential's guess (PET-MAD or PET-OMat) where that lies near the starting structure, and from the starting structure too where the guess goes far. A few collinear magnetic orders are tried wherever a moment survives, and the relaxation keeps the starting symmetry unless such an order lowers it. All this is at 0 K, for perfectly ordered crystals, without zero-point energy, spin–orbit coupling, a Hubbard U or long-range dispersion forces. VASP gives the energies, forces and stresses, and our own optimiser moves the atoms and the cell, with the stress corrected for the finite cutoff. With moments it converges badly in VASP at these settings. In our tests on 16 small magnets a tenth of its runs failed, and only four crystals had a result after four or more hours on 16 CPUs. Four elements that it doesn't take here converged in it to energies that seem too low by over 0.1 eV per atom, and a compound could do the same.", "caveats": ["In our tests this functional took one or more elements, which it isn't run on, to energies that seem too low by over 0.1 eV per atom. A compound could do the same."]}, "structure": {"cell": {"a": 7.014, "b": 3.79, "c": 5.307}, "sites": [["Zr", "4c", 0.1762, 0.25, 0.1249], ["Si", "4c", 0.0427, 0.25, 0.6374]], "relaxed_in": "r²SCAN-L", "starting_structure": "a calculated one from the Materials Project", "before_relaxation": {"space_group": "Pnma", "cell": {"a": 7.007, "b": 3.793, "c": 5.317}, "sites": [["Zr", "4c", 0.1752, 0.25, 0.1246], ["Si", "4c", 0.0427, 0.25, 0.6369]]}}, "values": {"volume_Å3_per_atom": 17.63, "density_g_per_cm3": 5.62, "formation_energy_eV_per_atom": -0.887, "band_gap_eV": 0.0, "magnetic_order": "none"}, "notes_on_the_results": {"notes": ["Relaxed ZrSi: space group Pnma, 8 atoms in the primitive cell, 17.63 Å³ per atom, 5.62 g/cm³", "Neighbours: Zr has 7 Si at 2.74 to 2.92 Å and 6 Zr (2 at 3.38 and 4 at 3.42 Å). Si has 2 Si at 2.47 Å (100° apart) and 7 Zr at 2.74 to 2.92 Å.", "Formation energy: −0.887 eV per atom, from hcp Zr (space group P6_3/mmc) and Si (space group Fd-3m).", "Magnetism: no moments. No lower state came from starting with parallel spins.", "Band gap (r²SCAN-L): none, as the valence and conduction bands overlap, by at least 0.59 eV. The density of states at the Fermi level, averaged over about 0.1 eV, is 0.24 per eV per atom."]}, "run_times": {"this_calculation": ["VASP, r²SCAN-L single point, 3 runs (8 atoms, light settings): from 2.6 min (168 k-points) to 4.8 min (36 k-points, spin-polarised) on 4 vCPUs (AMD EPYC), summing to 12 min.", "VASP, r²SCAN-L single point (8 atoms, 320 k-points): 4.1 min on 16 vCPUs (AMD EPYC).", "The learned potential PET-OMat, finite-difference Hessian to precondition DFT's relaxation, 2 runs (8 atoms): 9 to 10 s each on 4 vCPUs (AMD EPYC).", "VASP, r²SCAN-L relaxation, 2 runs (8 atoms): 6.8 min (144 k-points, 4 steps) and 11 min (320 k-points, 3 steps) on 16 vCPUs (AMD EPYC).", "VASP, r²SCAN-L single point with band energies (8 atoms, 320 k-points, bands at 693 k-points): 9.7 min on 16 vCPUs (AMD EPYC).", "Together these used 9.3 vCPU-hours."]}}